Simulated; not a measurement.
{"formula": "HfZr3N4", "space_group": "R-3m", "property": "optical response and colour of a metal", "method": {"name": "r²SCAN", "program": "dft", "known_error": "In our tests on 21 metals, its reflectance near 633 nm missed the measured one by 4 percentage points in the median, but by 19 to 28 in copper, TiN and AuAl₂, and in an earlier test by 38 in VN."}, "notes": ["The spectrum is that of independent particles, without local fields or spin–orbit coupling. The free electrons' damping isn't calculated, but taken as 0.1 eV. The transitions between bands are smeared by 0.1 eV, and their lifetimes, which would smooth peaks and dips, are left out.", "A reflectance is a flat surface's at normal incidence, and the colour is that of its mirror reflection in daylight. They and ε are means over polarisations. The film is free-standing and has that mean ε, and the sunlight is AM1.5G. The sphere is far smaller than the wavelength, and a value for a range is a mean over photon energy.", "The lowest plasmon is taken as the first energy at which ε₁ rises through zero with an ε₂ under 2, or under 5 if that zero is sharp. The strongest peak of energy loss can lie far higher."], "values": {"unscreened_plasma_energy_of_free_electrons_eV": 8.06, "least_unscreened_plasma_energy_over_polarisations_eV": 7.62, "polarisation_of_plasmon_and_onset": "none, as they are those of the mean ε", "lowest_plasmon_eV": 3.32, "interband_onset_eV": null, "width_of_clear_window_above_plasmon_eV": 0.15, "reflectance_percent": {"450 nm": 83, "550 nm": 93, "633 nm": 95, "650 nm": 96}, "permittivity_at_633_nm": {"ε1": -15, "ε2": 1.5}, "interband_ε2": {"0.5 eV": 30, "0.75 eV": 7.7, "1 eV": 3.3, "1.25 eV": 1.8, "1.5 eV": 1.0, "2 eV": 0.6, "3 eV": 0.65, "5 eV": 3.3}, "plasmonic_quality_−ε1/ε2_at_633_nm": 10, "colour_CIELAB": {"L*": 97, "a*": -2, "b*": 7, "C*": 7}, "sunlight_absorbed_by_an_opaque_piece_percent": 10, "daylight_through_a_10_nm_film_percent": 65, "width_of_hyperbolic_range_eV": 0.0, "absorption_of_a_small_sphere_in_water_um2_per_um3": {"400 to 700 nm": 71, "700 to 1350 nm": 0.54}, "mean_interband_ε2_from_800_to_2500_nm": 6.0}, "structure": {"cell": {"a": 3.231, "c": 31.705}, "sites": [["Hf", "3a", 0, 0, 0], ["Zr", "3b", 0, 0, 0.5], ["Zr", "6c", 0, 0, 0.2501], ["N", "6c", 0, 0, 0.1249], ["N", "6c", 0, 0, 0.3733]], "relaxed_in": "r²SCAN", "starting_structure": "a calculated one from the Alexandria database"}, "ground_state": {"method": "r²SCAN", "program": "dft", "energy_above_hull_meV_per_atom": 33, "magnetic_order": "none"}, "notes_on_the_results": {"notes": ["The free electrons' plasma energy is 8.06 eV (8.3 across c and 7.6 along c). With the transitions between bands, the lowest plasmon lies at 3.32 eV, where the mean ε₁ rises through zero and ε₂, with the free electrons' part, is 1.0.", "The mean ε₂ of the transitions between bands is already over 1 at 0.3 eV, the lowest energy that is looked at, so no onset is given. But it falls under 1 higher up. Counting only energies below 5 eV, it stays there longest from 1.53 eV, and that stretch ends at 3.47 eV. It stays under 1 from the plasmon up to 3.47 eV, which is a clear window of 0.15 eV.", "Between 0.5 and 5 eV, a small sphere of it in water absorbs with its most prominent peak at 2.80 eV, where its cross-section for each volume is 334 μm² per μm³ and ε is −3.6 + 0.87i. The sphere's plasmon needs ε₁ near −3.5 and a small ε₂."]}, "run_times": {"this_property": ["r²SCAN single point with independent-particle optics (8 atoms, 675 k-points, 52 empty bands): 11 min on 4 vCPUs (AMD EPYC)."]}}